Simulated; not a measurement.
{"formula": "AlPSe3", "space_group": "C2/m", "property": "refractive index and optical absorption", "method": {"name": "r²SCAN+rVV10 by independent particles, moved to HSE06's gap, without excitons, local fields, phonons or spin–orbit coupling", "program": "dft", "known_error": "In our tests on 54 crystals with direct gaps over 1.2 eV, it missed the refractive index measured below the gap by 3% on average, while Abbe numbers were about a quarter too high, and absorption near the edge was often only half the measured."}, "notes": ["Local fields would lower the index and the absorption most for light polarised perpendicular to its chains.", "The onsets share the error of HSE06's gap. In our tests on 150 semiconductors to which it gave 1 to 4 eV, HSE06 missed the measured gap by 0.3 eV on average, and was up to about 1 eV too narrow in ionic ones.", "Coordinates of k are in the reciprocal axes of the conventional cell."], "caution": "Some of these results are doubtful; see the notes after them.", "structure": {"cell": {"a": 17.041, "b": 3.461, "c": 10.063, "beta": 119.92}, "sites": [["Al", "4i", 0.1631, 0, 0.411], ["P", "4i", 0.4497, 0, 0.2476], ["Se", "4i", 0.1364, 0, 0.9165], ["Se", "4i", 0.299, 0, 0.3894], ["Se", "4i", 0.4281, 0, 0.7921]], "relaxed_in": "r²SCAN+rVV10", "starting_structure": "a calculated one from the Alexandria database"}, "values": {"refractive_index_at_long_wavelengths": 2.55, "electronic_permittivity": 6.52, "refractive_index_at_589_nm": 2.75, "refractive_index_at_589_nm_by_polarisation": {"along c": 2.42, "along b": 2.87, "perpendicular to the bc plane": 2.93}, "birefringence_at_long_wavelengths": 0.377, "birefringence_at_589_nm": 0.51, "abbe_number": null, "onset_of_direct_absorption_at_1_per_μm_eV": 1.66, "onset_above_band_gap_eV": 0.27, "onset_of_direct_absorption_at_10_per_μm_eV": 3.07, "direct_absorption_at_589_nm_per_μm": 0.91, "efficiency_of_an_ideal_solar_cell_0.5_μm_thick_by_direct_absorption_percent": 19.6}, "ground_state": {"method": "r²SCAN+rVV10", "program": "dft", "energy_above_hull_meV_per_atom": 107, "magnetic_order": "none"}, "notes_on_the_results": {"notes": ["Every transition is moved up by 0.50 eV, which makes the least direct gap 1.39 eV, as in HSE06. That is also its band gap.", "The transition across r²SCAN+rVV10's least direct gap, at the zone-boundary point k = (1, 0, −0.5), is forbidden or nearly so: its Kane energy 2|p|²/m is under 0.01 eV. The first transition at that point whose mean Kane energy is 1 eV or more lies 2.95 eV higher.", "Some polarisation reaches 1 per μm at 1.59 eV, and each has done so by 2.00 eV. But they don't all reach it at once until 2.49 eV.", "Up to 8 eV, the mean ε₂, smoothed by 0.1 eV, has peaks of 11 at 5.2 eV and 11 at 7.6 eV.", "Light of 589 nm lies above the direct gap, so the index there is the real part of a complex one, which we haven't tested and which can change fast with the wavelength. The mean index rises by 0.2076 from 656 to 486 nm, for an Abbe number of 8.4, which doesn't count, since the crystal absorbs at or near those wavelengths.", "Sunlight (AM1.5G) offers 33.4 mA/cm² above the band gap of 1.39 eV, of which a film 500 nm thick on a mirror, with no reflection at its front, absorbs 19.8. With only the radiative loss of a perfect absorber with that gap, a film's efficiency would be 19.6%.", "The remaining notes are on the crystal's structure and ground state.", "At its size, the gap in r²SCAN+rVV10 is typically 20 to 40% too narrow, by our tests, and can be under half the real one."]}, "run_times": {"this_property": ["HSE06 single point with band energies, 2 runs (10 atoms, 81 k-points): 13 s (bands at 4 k-points) and 18 s (bands at 1 k-point) on 16 vCPUs (AMD EPYC).", "r²SCAN+rVV10 single point with independent-particle optics (10 atoms, 120 k-points, 103 bands, k·p interpolation between the k-points): 99 s on 4 vCPUs (AMD EPYC).", "r²SCAN+rVV10 single point with independent-particle optics (10 atoms, 120 k-points, 1 k-point for the optics, 16 empty bands): 41 s on 4 vCPUs (AMD EPYC).", "Together these used 18 vCPU-minutes."]}}